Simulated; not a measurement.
{"formula": "HfSnF6", "space_group": "C2/m", "property": "band gap", "method": {"name": "HSE06, without phonons or spin–orbit coupling, but for the values that name the coupling", "program": "dft"}, "notes": ["The change that spin–orbit coupling makes to the gap is from HSE06 made self-consistent with it.", "Coordinates of k are in the reciprocal axes of the conventional cell."], "caution": "The crystal's structure or ground state is in some doubt; see the notes after the results.", "structure": {"cell": {"a": 10.568, "b": 6.23, "c": 6.101, "beta": 125.18}, "sites": [["Hf", "2a", 0, 0, 0], ["Sn", "2d", 0, 0.5, 0.5], ["F", "4i", 0.2268, 0, 0.1563], ["F", "8j", 0.0351, 0.2275, 0.262]], "relaxed_in": "r²SCAN", "starting_structure": "a calculated one from the Alexandria database"}, "values": {"band_gap_eV": 5.78, "gap_type": "indirect, but nearly direct", "valence_top_at": "zone-boundary point k = (0.5, 0.5, 0)", "conduction_bottom_at": "zone-boundary point k = (1, 0, −0.5)", "least_direct_gap_eV": 5.79, "least_direct_gap_at": "zone-boundary point k = (1, 0, −0.5)", "band_gap_with_spin_orbit_eV": 5.67, "least_direct_gap_with_spin_orbit_eV": 5.68}, "ground_state": {"method": "r²SCAN", "program": "dft", "energy_above_hull_meV_per_atom": 75, "band_gap_eV": 4.94, "band_gap_with_spin_orbit_eV": 4.81, "magnetic_order": "none"}, "notes_on_the_results": {"notes": ["The remaining notes are on the crystal's structure and ground state.", "The crystal's relaxation moved far from the starting structure.", "The crystal lies 75 meV per atom above another structure of this formula, one built by analogy with a form of ZrSnF₆, in space group P2/c."], "on_the_method": {"known_error": "In our tests on ten ionic halides to which it gave 4 to 6 eV, HSE06 was 1.1 to 2.6 eV narrower than the measured band gap."}}, "run_times": {"this_property": ["HSE06 single point with band energies, 2 runs (8 atoms, 3×3×3 k-mesh): 7 s (bands at 4 k-points) and 12 s (bands at 2 k-points) on 16 vCPUs (AMD EPYC).", "HSE06+SOC single point with band energies (8 atoms, 3×3×3 k-mesh, bands at 2 k-points): 45 s on 16 vCPUs (AMD EPYC).", "Together these used 17 vCPU-minutes."]}}